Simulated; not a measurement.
{"material": "amorphous SiO₂/largely crystalline HfO₂ with an oxide layer of 50% Ge and 50% Zr", "family": "dipole layers between amorphous silica and largely crystalline hafnia", "design": {"dopant": "Ge", "codopant": "Zr", "share": 50}, "added_cations_1e14_per_cm2": {"Ge": 3.63, "Zr": 3.63}, "method": "Learned potentials made this structure. NEP89 quenched the two films, and PET-MAD relaxed them, and then, with every mass set to 25 u, melted the middle of the stack at 5000 K, held it at 3200 K for 4.5 ps, cooled it to 1400 K in 9 ps and then to 100 K, and relaxed it. r²SCAN at 500 eV (PAW, Γ point, dipole correction) then relaxed it for up to 12 steps, towards 0.12 eV/Å. Atoms tagged 0 stayed where the potentials put them, and those tagged 2 moved as one body. The undoped stacks' and crystalline oxides' values were calculated beforehand in the DFT code, with the same PAW files. A threshold shift is the vacuum step of a blank, which is the same stack with a layer of HfO₂, less this stack's.", "check_against_measurements": "This method missed its check: for six elements, differences between mean shifts were 0.32 V off, where 0.25 was allowed and predicting no change gives 0.44. That supports a large change's direction, and not its size. The other quantities are unchecked. No measured shift was compared for Ge. No measured shift was compared for Zr.", "limits": "There is no silicon channel, gate metal or fixed charge, and the layer was put at the interface by hand. The potentials have no explicit long-range electrostatics. PET-MAD's energies favour large dipoles more than r²SCAN's do, so it probably exaggerates differences between layers. The slab's free faces can set its gap. The melt's height is fixed by an assumed volume for each oxide, which the added thickness mostly repeats.", "note": "This is one small glass. Its step scatters from glass to glass by 0.6 to 1.2 V, depending on the layer, so only the mean of many is a prediction. A state's shares are as the DFT code divides it among the atoms, and another division would give other shares.", "zero_of_the_shifts": "The blank only adds HfO₂ to HfO₂, which should shift nothing, yet its vacuum step lies 0.26 ± 0.05 V from that of the stack with no layer, for an unknown cause. So the zero of these shifts is unsure by about that much, and those from the blank were mostly more negative than the measured ones. This layer's mean shift is negative from the blank and positive from the stack with no layer, so the calculation doesn't show which way it moves a threshold.", "threshold_shift_of_all_cells_V": {"mean": -0.046, "standard_error": 0.062, "cells": 127, "mean_from_the_stack_with_no_layer": 0.218}, "r2SCAN": {"vacuum_step_hafnia_less_silica_eV": -0.849, "slab_gap_eV": 3.501, "highest_filled_state_shares": {"Si": 0.0, "O": 0.96, "Hf": 0.04, "Ge": 0.0, "Zr": 0.0}, "lowest_empty_state_shares": {"Si": 0.01, "O": 0.37, "Hf": 0.08, "Ge": 0.02, "Zr": 0.51}, "threshold_shift_V": -0.695, "largest_force_left_eV_per_angstrom": 0.115, "dopants": {"Ge": {"effective_coordination_number": 3.95, "oxygen_bond_angstrom": 1.747, "share_of_its_oxygens_on_Si": 0.31, "share_of_its_oxygens_on_Hf": 0.62}, "Zr": {"effective_coordination_number": 5.09, "oxygen_bond_angstrom": 2.064, "share_of_its_oxygens_on_Si": 0.35, "share_of_its_oxygens_on_Hf": 0.7}}, "Si_O_Si_bridges": 41, "oxygens_on_one_Si": 14, "O_O_bonds": 0}, "structure_from_the_learned_potentials": {"cell_angstrom": [10.5, 10.5, 29.0], "elements": "Si O Si Si Si O O O O Si O O Si O O O O O Si O O Si O O Si Si O Si O Si O O O O Si O O Si O Si O O O Si Si O Si Si Si O Si O O O Si O O O O O O O O Si O O O O O Si O O Hf O Hf O O O O O O Hf O O O Hf Hf O Hf O O Hf Hf Hf O O Hf O Hf O O Hf Hf Hf O Hf O O O Hf O O Hf Hf Hf O O O O O O Hf O O Hf O O O O O O O O O O Hf O O Hf Hf O O O O O O O Ge Ge O Zr O O Ge Zr O O O Zr O O Ge Zr O O O O O", "tags": "000010011100010000011100110110011101101110000110110000111001101111001000221212122212212122222111211121122122221122122121122111222221111112111111111111111111111111111111", "positions_angstrom": [[8.664, 9.329, 6.286], [10.185, 8.838, 6.226], [7.684, 6.596, 6.14], [7.259, 2.282, 8.566], [4.799, 10.358, 11.694], [2.057, 10.131, 6.208], [5.978, 1.662, 7.772], [2.856, 4.953, 11.048], [4.234, 6.784, 12.312], [2.864, 2.43, 9.092], [9.453, 3.037, 5.293], [3.985, 9.291, 7.683], [4.941, 5.082, 6.313], [10.038, 10.051, 9.78], [10.035, 4.465, 7.542], [1.264, 8.725, 8.271], [8.048, 9.364, 7.807], [1.68, 3.224, 8.339], [7.469, 8.053, 8.606], [7.862, 9.132, 14.296], [3.634, 7.309, 9.698], [2.048, 9.311, 12.463], [6.226, 5.941, 5.796], [8.746, 0.332, 5.676], [5.376, 4.374, 9.178], [3.946, 6.17, 10.837], [8.416, 2.32, 7.45], [8.486, 10.28, 10.289], [4.281, 3.194, 9.252], [5.539, 1.998, 6.226], [4.389, 0.881, 5.956], [0.27, 6.142, 12.262], [10.19, 7.41, 9.938], [7.773, 1.131, 9.649], [3.386, 0.126, 6.997], [4.012, 3.253, 12.794], [0.335, 4.901, 9.946], [2.026, 5.938, 6.16], [8.59, 0.074, 11.895], [6.401, 9.895, 14.488], [6.858, 3.729, 9.118], [6.88, 1.986, 5.303], [7.811, 8.13, 5.538], [4.512, 8.522, 8.984], [0.859, 4.606, 8.456], [1.594, 3.337, 12.935], [2.683, 3.481, 11.771], [1.22, 8.806, 6.65], [10.068, 6.052, 10.817], [5.304, 5.434, 10.38], [9.922, 4.499, 5.913], [8.8, 5.603, 5.518], [1.813, 5.718, 7.761], [5.887, 7.891, 8.465], [7.806, 4.955, 12.339], [4.896, 10.303, 17.437], [5.343, 1.357, 11.361], [4.932, 5.23, 7.916], [3.539, 5.602, 5.694], [1.621, 8.819, 10.968], [2.451, 2.311, 10.67], [0.9, 5.006, 5.397], [4.84, 9.521, 10.299], [0.547, 8.772, 9.731], [7.745, 8.782, 10.085], [8.956, 4.102, 13.087], [4.967, 3.49, 6.002], [1.839, 7.519, 5.907], [2.443, 8.218, 13.638], [8.409, 1.913, 5.879], [7.998, 6.759, 7.754], [3.024, 1.074, 8.24], [6.202, 5.26, 22.181], [7.314, 3.51, 21.891], [0.804, 8.597, 17.362], [10.035, 0.008, 21.693], [8.587, 2.179, 19.605], [7.644, 1.761, 23.705], [9.881, 5.688, 15.292], [4.836, 1.758, 23.657], [10.034, 3.503, 21.689], [3.538, 0.008, 23.28], [0.815, 3.207, 15.279], [2.066, 0.007, 21.888], [7.316, 0.012, 21.892], [1.698, 5.544, 18.115], [0.95, 1.757, 22.17], [8.476, 4.639, 18.909], [0.952, 8.758, 22.173], [2.394, 8.759, 23.703], [2.393, 1.76, 23.696], [8.79, 3.508, 23.278], [0.952, 5.256, 22.171], [6.937, 3.409, 19.516], [3.799, 8.506, 18.939], [0.561, 9.375, 19.126], [6.203, 8.762, 22.179], [0.228, 4.175, 17.659], [9.032, 5.46, 17.044], [0.98, 5.089, 19.98], [4.786, 0.01, 21.697], [8.098, 9.367, 16.629], [2.86, 3.405, 14.923], [8.789, 0.01, 23.28], [7.646, 5.259, 23.707], [6.642, 6.769, 15.121], [10.088, 1.759, 23.65], [4.836, 5.259, 23.656], [2.064, 7.008, 21.889], [6.2, 1.761, 22.18], [6.846, 0.497, 15.656], [2.366, 7.233, 17.017], [3.538, 7.007, 23.281], [3.536, 3.508, 23.28], [9.832, 0.454, 19.392], [10.033, 7.007, 21.689], [4.836, 8.757, 23.653], [8.308, 10.002, 18.409], [2.393, 5.258, 23.702], [6.122, 5.254, 20.028], [2.841, 4.432, 16.725], [8.792, 7.008, 23.281], [7.646, 8.764, 23.707], [6.017, 1.607, 20.03], [10.182, 3.55, 19.55], [9.459, 1.321, 14.855], [4.785, 7.008, 21.696], [10.088, 5.256, 23.646], [4.785, 3.508, 21.698], [2.065, 3.51, 21.885], [10.088, 8.753, 23.649], [7.158, 6.051, 13.381], [4.883, 3.744, 15.372], [10.481, 6.776, 17.811], [0.678, 1.856, 20.07], [4.988, 6.976, 19.636], [5.443, 6.896, 17.559], [7.314, 7.011, 21.896], [4.094, 8.358, 16.94], [4.931, 10.46, 19.576], [10.444, 1.329, 17.566], [6.027, 8.753, 20.068], [2.455, 9.725, 16.708], [2.33, 5.386, 14.196], [3.258, 1.016, 18.975], [0.794, 10.052, 13.124], [6.489, 2.195, 13.89], [3.28, 0.692, 17.285], [10.105, 2.32, 16.191], [3.288, 10.335, 12.27], [4.777, 4.922, 17.141], [3.185, 1.707, 15.911], [5.748, 8.743, 15.47], [5.681, 2.671, 12.459], [9.467, 10.336, 13.648], [8.484, 5.696, 11.043], [3.656, 5.552, 18.864], [7.98, 7.368, 16.579], [0.187, 4.794, 13.762], [5.666, 9.951, 13.06], [9.966, 9.301, 16.034], [3.336, 6.73, 13.822], [6.688, 2.796, 15.767], [5.907, 3.268, 17.761], [6.681, 3.901, 11.807], [6.897, 5.075, 16.132], [4.501, 6.644, 15.176], [8.605, 3.284, 16.384]]}, "structure_after_r2SCAN": {"cell_angstrom": [10.5, 10.5, 29.0], "elements": "Si O Si Si Si O O O O Si O O Si O O O O O Si O O Si O O Si Si O Si O Si O O O O Si O O Si O Si O O O Si Si O Si Si Si O Si O O O Si O O O O O O O O Si O O O O O Si O O Hf O Hf O O O O O O Hf O O O Hf Hf O Hf O O Hf Hf Hf O O Hf O Hf O O Hf Hf Hf O Hf O O O Hf O O Hf Hf Hf O O O O O O Hf O O Hf O O O O O O O O O O Hf O O Hf Hf O O O O O O O Ge Ge O Zr O O Ge Zr O O O Zr O O Ge Zr O O O O O", "tags": "000010011100010000011100110110011101101110000110110000111001101111001000221212122212212122222111211121122122221122122121122111222221111112111111111111111111111111111111", "positions_angstrom": [[8.664, 9.329, 6.286], [10.185, 8.838, 6.226], [7.684, 6.596, 6.14], [7.259, 2.282, 8.566], [4.644, 10.406, 11.59], [2.057, 10.131, 6.208], [5.978, 1.662, 7.772], [2.748, 4.966, 10.898], [4.056, 6.803, 12.221], [2.866, 2.43, 9.075], [9.453, 3.037, 5.293], [3.985, 9.291, 7.683], [4.941, 5.082, 6.313], [9.992, 10.052, 9.762], [10.035, 4.465, 7.542], [1.264, 8.725, 8.271], [8.048, 9.364, 7.807], [1.68, 3.224, 8.339], [7.469, 8.053, 8.606], [7.619, 9.055, 14.176], [3.579, 7.325, 9.62], [1.911, 9.342, 12.409], [6.226, 5.941, 5.796], [8.746, 0.332, 5.676], [5.371, 4.381, 9.179], [3.85, 6.177, 10.744], [8.416, 2.32, 7.45], [8.442, 10.273, 10.287], [4.277, 3.199, 9.257], [5.539, 1.998, 6.226], [4.389, 0.881, 5.956], [0.058, 6.229, 12.17], [10.078, 7.404, 9.792], [7.751, 1.14, 9.655], [3.386, 0.126, 6.997], [3.867, 3.318, 12.673], [0.266, 4.902, 9.922], [2.026, 5.938, 6.16], [8.497, 0.018, 11.887], [6.194, 9.874, 14.346], [6.857, 3.753, 9.057], [6.88, 1.986, 5.303], [7.811, 8.13, 5.538], [4.512, 8.522, 8.984], [0.859, 4.606, 8.456], [1.422, 3.384, 12.776], [2.546, 3.518, 11.656], [1.22, 8.806, 6.65], [9.925, 6.068, 10.703], [5.242, 5.47, 10.355], [9.922, 4.499, 5.913], [8.8, 5.603, 5.518], [1.813, 5.718, 7.761], [5.887, 7.891, 8.465], [7.637, 4.955, 12.147], [4.6, 10.271, 17.196], [5.161, 1.395, 11.216], [4.932, 5.23, 7.916], [3.539, 5.602, 5.694], [1.496, 8.738, 10.959], [2.382, 2.292, 10.617], [0.9, 5.006, 5.397], [4.792, 9.521, 10.258], [0.472, 8.757, 9.69], [7.712, 8.775, 10.08], [8.791, 4.106, 12.88], [4.967, 3.49, 6.002], [1.839, 7.519, 5.907], [2.325, 8.266, 13.589], [8.409, 1.913, 5.879], [7.998, 6.759, 7.754], [3.024, 1.074, 8.24], [5.866, 5.246, 21.928], [6.978, 3.496, 21.637], [0.538, 8.57, 17.165], [9.7, -0.007, 21.44], [8.28, 2.136, 19.431], [7.309, 1.747, 23.451], [9.577, 5.712, 15.098], [4.5, 1.743, 23.403], [9.698, 3.489, 21.436], [3.202, -0.007, 23.026], [0.573, 3.207, 15.072], [1.73, -0.008, 21.634], [6.98, -0.002, 21.638], [1.418, 5.513, 17.883], [0.615, 1.743, 21.917], [8.189, 4.594, 18.681], [0.616, 8.743, 21.919], [2.058, 8.744, 23.449], [2.057, 1.746, 23.443], [8.454, 3.493, 23.024], [0.616, 5.242, 21.918], [6.649, 3.385, 19.323], [3.47, 8.494, 18.709], [0.267, 9.349, 18.92], [5.867, 8.747, 21.926], [-0.057, 4.146, 17.408], [8.729, 5.474, 16.857], [0.68, 5.038, 19.731], [4.45, -0.004, 21.444], [7.812, 9.354, 16.491], [2.633, 3.392, 14.739], [8.454, -0.005, 23.026], [7.311, 5.244, 23.454], [6.413, 6.774, 14.91], [9.752, 1.744, 23.396], [4.501, 5.244, 23.402], [1.729, 6.993, 21.636], [5.864, 1.746, 21.927], [6.625, 0.469, 15.514], [2.074, 7.21, 16.768], [3.203, 6.992, 23.028], [3.2, 3.493, 23.027], [9.523, 0.417, 19.231], [9.697, 6.992, 21.436], [4.5, 8.743, 23.399], [8.001, 9.974, 18.261], [2.057, 5.243, 23.448], [5.811, 5.239, 19.77], [2.584, 4.39, 16.534], [8.456, 6.993, 23.027], [7.31, 8.749, 23.453], [5.686, 1.591, 19.777], [9.896, 3.495, 19.291], [9.235, 1.305, 14.722], [4.449, 6.994, 21.443], [9.752, 5.241, 23.393], [4.449, 3.493, 21.444], [1.729, 3.495, 21.631], [9.752, 8.738, 23.395], [6.94, 6.025, 13.175], [4.64, 3.73, 15.206], [10.204, 6.759, 17.616], [0.388, 1.819, 19.842], [4.7, 6.983, 19.4], [5.17, 6.906, 17.36], [6.978, 6.997, 21.643], [3.805, 8.331, 16.716], [4.586, 10.458, 19.344], [10.1, 1.374, 17.409], [5.71, 8.762, 19.816], [2.146, 9.708, 16.472], [2.086, 5.416, 14.06], [2.945, 1.04, 18.692], [0.684, 10.11, 13.078], [6.302, 2.192, 13.739], [3.0, 0.665, 17.015], [9.853, 2.372, 16.019], [3.131, 10.366, 12.137], [4.521, 4.913, 16.959], [2.94, 1.647, 15.616], [5.459, 8.725, 15.265], [5.511, 2.69, 12.32], [9.341, 10.233, 13.654], [8.332, 5.709, 10.862], [3.351, 5.578, 18.632], [7.697, 7.361, 16.419], [-0.028, 4.817, 13.623], [5.506, 10.0, 12.92], [9.688, 9.28, 15.844], [3.121, 6.725, 13.695], [6.436, 2.794, 15.609], [5.641, 3.254, 17.562], [6.553, 3.852, 11.624], [6.622, 5.084, 15.934], [4.29, 6.577, 15.027], [8.34, 3.326, 16.155]]}, "run_times": ["melt and quench of 2 cells with the learned potential PET-MAD, 64 runs (168 atoms): 2,109 to 6,136 s each on 4 vCPUs (AMD EPYC, Intel Xeon).", "r²SCAN relaxation, 128 runs (168 atoms): 109 to 1,569 s each on 16 vCPUs (AMD EPYC, Intel Xeon).", "HSE06 single point, 4 runs (168 atoms): 424 to 1,477 s each on 16 vCPUs (AMD EPYC, Intel Xeon)."]}